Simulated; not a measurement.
{"formula": "AgGaGeS4", "space_group": "I-4", "property": "second-order optical susceptibility", "method": {"name": "r²SCAN perturbation theory to third order, for the electrons at low frequency with the ions held", "program": "The DFT code, with our own scripts for the figures over directions", "known_error": "In our tests on 17 crystals with gaps over 1.5 eV in r²SCAN, a main entry was typically 15% from the one measured with infrared light and at worst 3 times it, in NaNO₂, and small entries were far rougher."}, "notes": ["The response has local fields but no excitons, and keeps r²SCAN's own gap, which is about 2.4 eV on its k-mesh, though a mesh can miss the band edges.", "d is half of χ⁽²⁾, in Voigt's notation with x, y and z along a, b and c. Symmetry, and Kleinman's at low frequency, gives the entries that aren't listed, and all change sign in the inverted crystal.", "A powder's d is Kurtz and Perry's root mean square over orientations, which ignores phase matching. The largest d is a size, without its sign.", "Miller's ratio is the powder's d over the cube of the mean linear susceptibility.", "The remaining notes are on the crystal's structure and ground state.", "r²SCAN puts Cu's and Ag's filled d levels too high, so such a compound's gap is typically 0.6 to 1.1 eV too narrow, and can close."], "caution": "The crystal's structure or ground state is in some doubt; see the notes after the results.", "structure": {"cell": {"a": 5.737, "c": 9.675}, "sites": [["Ag", "2a", 0, 0, 0], ["Ga", "2b", 0, 0, 0.5], ["Ge", "2c", 0, 0.5, 0.25], ["S", "8g", 0.2187, 0.2435, 0.3646]], "relaxed_in": "r²SCAN", "starting_structure": "a calculated one from the Alexandria database"}, "values": {"powder_d_pm_per_V": 17.9, "largest_d_with_pump_and_harmonic_polarised_alike_pm_per_V": 24.5, "light_polarised_for_that_d": "at θ = 55° from z and φ = −33° from x", "d_pm_per_V": {"d14": -19.5, "d31": 8.3}, "refractive_indices_for_light_polarised": {"across c": 2.398, "along c": 2.397}, "miller_ratio_pm_per_V": 0.167}, "ground_state": {"method": "r²SCAN", "program": "dft", "energy_above_hull_meV_per_atom": 0, "magnetic_order": "none"}, "notes_on_the_results": {"notes": ["The remaining notes are on the crystal's structure and ground state.", "Learned potentials relaxed some other structures of this formula and put them higher, and DFT didn't calculate them, so one may still be lower."]}, "run_times": {"this_property": ["r²SCAN DFPT Raman tensors and χ⁽²⁾ with their ground state (7 atoms, 4×4×4 k-mesh, 6×6×6 k-mesh for the density and further k-points of its own for the field's response): 88 s on 16 vCPUs (Intel Xeon)."]}}